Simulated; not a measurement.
{"formula": "MnV2Se2S2", "space_group": "C2/m", "property": "effective masses", "method": {"name": "r²SCAN without spin–orbit coupling or phonons, as the bare bands' conductivity masses, averaged over each edge's carriers at 300 K", "program": "The DFT code and BoltzTraP2 26.3.1", "known_error": "We have no test on magnets, whose masses depend strongly on the functional."}, "notes": ["A carrier's mass is the harmonic mean over directions.", "The distance to the next band is the least at one k-point, among the states within 0.1 eV of the edge.", "A density-of-states mass is that of one band with both spins which would hold as many carriers.", "The moments are held in their order, which a real crystal may have lost at 300 K. Another order, even of nearly the same energy, can halve or double a heavy mass.", "Coordinates of k are in the reciprocal axes of the conventional cell.", "The remaining notes are on the crystal's structure and ground state.", "r²SCAN can choose the wrong magnetic order, or give one to a crystal that really has none."], "caution": "Some of these results are doubtful; see the notes after them.", "structure": {"cell": {"a": 13.072, "b": 3.572, "c": 6.083, "beta": 113.93}, "sites": [["Mn", "2a", 0, 0, 0], ["V", "4i", 0.2543, 0, 0.2806], ["Se", "4i", 0.118, 0, 0.4681], ["S", "4i", 0.3564, 0, 0.0077]], "relaxed_in": "r²SCAN", "starting_structure": "a calculated one from the Open Quantum Materials Database"}, "values": {"electron_mass_mₑ": 1.7, "electron_masses_by_direction_mₑ": {"at 2° from c": 0.88, "at 2° from the normal to the bc plane": 2.1, "along b": 5.8}, "electron_density_of_states_mass_mₑ": 1.7, "effective_density_of_conduction_states_at_300_K_per_cm3": 5.7e+19, "conduction_bottom_at": "zone-boundary point k = (1, 0, 0)", "distance_to_the_next_conduction_band_of_its_spin_eV": 0.02, "distance_to_the_conduction_bottom_of_the_other_spin_eV": 0.54, "hole_mass_mₑ": 0.95, "hole_masses_by_direction_mₑ": {"at 3° from c": 0.52, "along b": 1.6, "at 3° from the normal to the bc plane": 1.6}, "hole_density_of_states_mass_mₑ": 1.1, "effective_density_of_valence_states_at_300_K_per_cm3": 2.8e+19, "valence_top_at": "near k = (1, 0.22, 0)", "distance_to_the_next_valence_band_of_its_spin_eV": 0.35, "distance_to_the_valence_top_of_the_other_spin_eV": 0.08}, "ground_state": {"method": "r²SCAN", "program": "dft", "energy_above_hull_meV_per_atom": 37, "magnetic_order": "ferrimagnetic", "kind_of_order_is_decided_in_this_method": false}, "notes_on_the_results": {"notes": ["HSE06 puts the valence top at zone-boundary point k = (1, 0, 0), so the holes' masses may differ from these.", "The gap of these bands, 0.20 eV, is well under HSE06's, 1.10, but HSE06 can overstate the gaps of such compounds, so either may be the nearer.", "The real crystal may be a metal, without these band edges.", "The remaining notes are on the crystal's structure and ground state.", "The magnetic order is undecided, since the lowest states are too close to rank with confidence.", "The gap depends on the order: in r²SCAN and on the same k-points, another state, with opposed spins and no net moment, has a gap that is 0.15 eV wider.", "Calculated moments can open a gap as narrow as this crystal's in one that is really a metal, as r²SCAN's do in TaSe₂, though a real gap may also be wider."]}, "run_times": {"this_property": ["r²SCAN single point with band energies, 5 runs (7 atoms, 432 k-points, spin-polarised): from 11 s (bands at 284 k-points) to 25 s (bands at 320 k-points) on 16 vCPUs, summing to 79 s.", "BoltzTraP2, band interpolation and Boltzmann transport (7 atoms, 6 bands, 620 irreducible k-points): 11 s on 4 vCPUs (AMD EPYC).", "Together these used 22 vCPU-minutes."]}}